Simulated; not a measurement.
{"formula": "Ni2Mn3Sb(PO4)6", "space_group": "P1", "property": "refractive index and optical absorption", "method": {"name": "r²SCAN+U by independent particles, moved to HSE06's gap, without excitons, local fields, phonons or spin–orbit coupling", "program": "dft", "known_error": "We have no test on magnets, and in our tests on 54 other crystals with direct gaps over 1.2 eV, it missed the refractive index measured below the gap by 3% on average."}, "notes": ["The onsets share the error of HSE06's gap. In our tests on 44 magnetic insulators of 3d metals, HSE06 missed the measured gap, mostly an edge of absorption, by 0.7 eV on average, and was usually too wide.", "Coordinates of k are in the reciprocal axes of the conventional cell.", "The remaining notes are on the crystal's structure and ground state.", "In our tests on oxides, the gap in r²SCAN with a U missed measured ones by 0.5 eV on average, and was about as often too wide as too narrow.", "r²SCAN+U can choose the wrong magnetic order, or give one to a crystal that really has none.", "With a U, an order of the d orbitals can distort a crystal far more than it really does."], "caution": "Some of these results are doubtful; see the notes after them.", "values": {"refractive_index_at_long_wavelengths": 1.77, "electronic_permittivity": 3.13, "refractive_index_at_589_nm": 1.82, "refractive_index_at_589_nm_by_polarisation": {"at 44° from c": 1.79, "at 30° from a": 1.82, "at 4° from b": 1.85}, "birefringence_at_long_wavelengths": 0.058, "birefringence_at_589_nm": 0.066, "abbe_number": null, "onset_of_direct_absorption_at_1_per_μm_eV": 2.84, "onset_above_band_gap_eV": 0.2, "onset_of_direct_absorption_at_10_per_μm_eV": 3.23, "direct_absorption_at_589_nm_per_μm": 0, "efficiency_of_an_ideal_solar_cell_0.5_μm_thick_by_direct_absorption_percent": 6.0}, "structure": {"cell": {"a": 8.34, "b": 8.443, "c": 8.522, "alpha": 60.37, "beta": 89.67, "gamma": 60.93}, "sites": [["Ni", "1a", 0, 0, 0], ["Ni", "1a", 0.4971, 0.0199, 0.4849], ["Mn", "1a", 0.3591, 0.7325, 0.6312], ["Mn", "1a", 0.6394, 0.3058, 0.3433], ["Mn", "1a", 0.8469, 0.7385, 0.1235], ["Sb", "1a", 0.1399, 0.3042, 0.8425], ["P", "1a", 0.0354, 0.2365, 0.2355], ["P", "1a", 0.2568, 0.5213, 0.441], ["P", "1a", 0.4469, 0.8169, 0.9333], ["P", "1a", 0.5499, 0.2183, 0.0387], ["P", "1a", 0.7443, 0.5294, 0.5218], ["P", "1a", 0.9534, 0.8161, 0.735], ["O", "1a", 0.0048, 0.5817, 0.8111], ["O", "1a", 0.048, 0.1972, 0.068], ["O", "1a", 0.1008, 0.7009, 0.2501], ["O", "1a", 0.1091, 0.8426, 0.6608], ["O", "1a", 0.1873, 0.396, 0.599], ["O", "1a", 0.2353, 0.075, 0.3788], ["O", "1a", 0.2385, 0.0015, 0.9167], ["O", "1a", 0.3282, 0.6223, 0.4996], ["O", "1a", 0.3842, 0.1916, 0.0014], ["O", "1a", 0.4171, 0.3329, 0.4301], ["O", "1a", 0.4241, 0.8599, 0.7323], ["O", "1a", 0.4752, 0.6072, 0.0879], ["O", "1a", 0.5171, 0.43, 0.8844], ["O", "1a", 0.5602, 0.1801, 0.2363], ["O", "1a", 0.5838, 0.7085, 0.5419], ["O", "1a", 0.5916, 0.8643, 0.9599], ["O", "1a", 0.6881, 0.4015, 0.4883], ["O", "1a", 0.7454, 0.0328, 0.055], ["O", "1a", 0.7554, 0.9696, 0.5891], ["O", "1a", 0.8191, 0.6413, 0.3738], ["O", "1a", 0.881, 0.1975, 0.301], ["O", "1a", 0.904, 0.3483, 0.7245], ["O", "1a", 0.9477, 0.8447, 0.9014], ["O", "1a", 0.9784, 0.4671, 0.1576]], "relaxed_in": "r²SCAN+U (U = 2.4 eV on Ni and 1.7 eV on Mn)", "starting_structure": "a calculated one from the Materials Project"}, "ground_state": {"method": "r²SCAN+U", "program": "dft", "energy_above_hull_meV_per_atom": 55, "magnetic_order": "ferrimagnetic", "kind_of_order_is_decided_in_this_method": false}, "notes_on_the_results": {"notes": ["Every transition is moved up by 1.60 eV, which makes the least direct gap 2.70 eV, as in HSE06. The band gap in HSE06 is 2.64 eV, and without a phonon or the flip of a spin nothing is absorbed between the two.", "The transition across r²SCAN+U's least direct gap, at the zone-boundary point k = (0.5, 0, −0.5), is forbidden or nearly so: its Kane energy 2|p|²/m is under 0.01 eV. No transition at that point up to 3.0 eV higher has a mean Kane energy of 1 eV.", "Some polarisation reaches 1 per μm at 2.76 eV, and at 3.11 eV all of them do, a spread of 0.35 eV. The first polarisation lies at 63° from b and the last at 37° from a, 86° apart.", "Up to 10 eV, the mean ε₂, smoothed by 0.1 eV, has peaks of 1.5 at 3.3 eV, 0.93 at 4.4 eV and 1.8 at 7.2 eV.", "The mean index rises by 0.0587 from 656 to 486 nm, for an Abbe number of 14.0, which doesn't count, since the crystal absorbs at or near those wavelengths.", "Sunlight (AM1.5G) offers 4.6 mA/cm² above the band gap of 2.64 eV, of which a film 500 nm thick on a mirror, with no reflection at its front, absorbs 2.8 by direct transitions. With only the radiative loss of a perfect absorber with that gap, a film's efficiency would be 6.0%. That is as uncertain as the absorption near the edge.", "The shift exceeds the gap that it corrects, so the strength of the absorption near the edge is uncertain. Where that absorption is strong, the index is uncertain too, even at long wavelengths. In a magnet one shift for all transitions is crude, and those within an ion's own shell, which colour many such crystals, are missing. If p, d or f levels of Sb form a band edge, spin–orbit coupling mixes them, which can brighten a weak or forbidden transition, though not one that parity forbids, and can shrink the spread between polarisations.", "The remaining notes are on the crystal's structure and ground state.", "The crystal's relaxation began in space group R3 with 36 atoms in the primitive cell, and didn't keep that symmetry.", "The magnetic order is undecided, since the lowest states are too close to rank with confidence.", "The gap depends on the order: in r²SCAN+U and on the same k-points, another state, with opposed spins and no net moment, has a gap that is 0.23 eV wider."]}, "run_times": {"this_property": ["HSE06 single point with band energies (36 atoms, 3×3×3 k-mesh, bands at 7 k-points, spin-polarised): 3.4 min on 32 vCPUs (Intel Xeon).", "r²SCAN+U single point with independent-particle optics (36 atoms, 144 k-points, 36-point k-mesh for the optics, 260 bands, k·p interpolation between the k-points, spin-polarised): 4.6 min on 16 vCPUs (AMD EPYC).", "r²SCAN+U single point with independent-particle optics (36 atoms, 144 k-points, 1 k-point for the optics, 70 empty bands, spin-polarised): 8.9 min on 16 vCPUs (AMD EPYC).", "Together these used 5.4 vCPU-hours."]}}